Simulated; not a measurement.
{"formula": "AgTiTe3", "space_group": "P2_1/m", "property": "optical response and colour of a metal", "method": {"name": "r²SCAN+rVV10", "program": "dft", "known_error": "In our tests on 21 metals, its reflectance near 633 nm missed the measured one by 4 percentage points in the median, but by 19 to 28 in copper, TiN and AuAl₂, and in an earlier test by 38 in VN."}, "notes": ["The spectrum is that of independent particles, without local fields or spin–orbit coupling. The free electrons' damping isn't calculated, but taken as 0.1 eV. The transitions between bands are smeared by 0.1 eV, and their lifetimes, which would smooth peaks and dips, are left out.", "A reflectance is a flat surface's at normal incidence, and the colour is that of its mirror reflection in daylight. They and ε are means over polarisations. The film is free-standing and has that mean ε, and the sunlight is AM1.5G. The sphere is far smaller than the wavelength, and a value for a range is a mean over photon energy. The dip is the lowest clear local minimum from 390 to 750 nm, and its place is only rough.", "r²SCAN+rVV10 puts the filled d bands of Ag too high, so any transitions from them begin too low, in a true metal by some tenths of an eV.", "The lowest plasmon is taken as the first energy at which ε₁ rises through zero with an ε₂ under 2, or under 5 if that zero is sharp. The strongest peak of energy loss can lie far higher. Over 8 eV ε₁ often grazes zero, so the plasmon can be many eV wide, and another zero could have counted. Its energy hasn't been tested against measurement."], "caution": "The crystal's structure or ground state is in some doubt; see the notes after the results.", "values": {"unscreened_plasma_energy_of_free_electrons_eV": 2.83, "least_unscreened_plasma_energy_over_polarisations_eV": 2.12, "polarisation_of_plasmon_and_onset": "in the direction in which the crystal conducts best", "lowest_plasmon_eV": 16.28, "interband_onset_eV": null, "reflectance_percent": {"450 nm": 33, "550 nm": 38, "633 nm": 48, "650 nm": 49}, "permittivity_at_633_nm": {"ε1": -1.9, "ε2": 10}, "dip_in_reflectance": {"wavelength_nm": 410, "reflectance_percent": 31}, "interband_ε2": {"0.5 eV": 43, "0.75 eV": 22, "1 eV": 20, "1.25 eV": 20, "1.5 eV": 17, "2 eV": 9.5, "3 eV": 7.3, "5 eV": 5.6}, "plasmonic_quality_−ε1/ε2_at_633_nm": 0.19, "colour_CIELAB": {"L*": 69, "a*": 6, "b*": 8, "C*": 10}, "sunlight_absorbed_by_an_opaque_piece_percent": 52, "daylight_through_a_10_nm_film_percent": 47, "width_of_hyperbolic_range_eV": 0.0, "absorption_of_a_small_sphere_in_water_um2_per_um3": {"400 to 700 nm": 22, "700 to 1350 nm": 7.9}, "mean_interband_ε2_from_800_to_2500_nm": 22}, "structure": {"cell": {"a": 7.46, "b": 3.894, "c": 9.534, "beta": 88.06}, "sites": [["Ag", "2e", 0.1046, 0.25, 0.4138], ["Ti", "2e", 0.4178, 0.25, 0.8463], ["Te", "2e", 0.1015, 0.25, 0.7091], ["Te", "2e", 0.4611, 0.25, 0.335], ["Te", "2e", 0.7382, 0.25, 0.9794]], "relaxed_in": "r²SCAN+rVV10", "starting_structure": "a calculated one from the Alexandria database"}, "ground_state": {"method": "r²SCAN+rVV10", "program": "dft", "energy_above_hull_meV_per_atom": 86, "magnetic_order": "none"}, "notes_on_the_results": {"notes": ["The free electrons' plasma energy is 2.83 eV (3.5 along b, 2.7 at 8° from a and 2.1 nearly perpendicular to the ab plane). The plasmon is given for light polarised in the direction in which the crystal conducts best. That polarisation's ε₁ first rises through zero at 0.86 eV, but with an ε₂ of 19 that is too damped to count as a plasmon. The lowest zero that is sharp, or has little loss, is the plasmon at 16.28 eV.", "Up to 8 eV, the mean ε₂ of the transitions between bands has a local peak of 11 at 3.5 eV. For light polarised in the direction in which the crystal conducts best, the ε₂ of the transitions between bands is already over 1 at 0.3 eV, the lowest energy that is looked at, so no onset is given. A clear window, in which it stays under 1 just above the plasmon, is looked for only where the plasmon lies under 5 eV.", "At 633 nm, by axis, ε is −4.7 + 9.7i along b, −2.2 + 11i at 18° from c and 1.1 + 10i at 20° from a. Depending on the polarisation, the reflectance runs from 41 to 54%, a contrast of 14 points by the unrounded values.", "The absorption of a small sphere of it in water has no strong, clear peak between 0.5 and 5 eV, but rises to 53 μm² per μm³ by 5 eV. The sphere's plasmon needs ε₁ near −3.5 and a small ε₂.", "From 5.80 eV to 8 eV, the highest that is looked at, ε₁ is negative for one polarisation and positive for another, and that is the widest of several such stretches. But to count as hyperbolic it has to be larger in size than ε₂ in both, and no such range is 0.05 eV wide. Within that stretch it comes nearest at 7.57 eV, where ε is −1.1 + 5.5i at 28° from a and 1.0 + 5.0i at 26° from c.", "The remaining notes are on the crystal's structure and ground state.", "The crystal's relaxation moved far from the starting structure."]}, "run_times": {"this_property": ["r²SCAN+rVV10 single point with independent-particle optics (10 atoms, 216 k-points, 166 bands, k·p interpolation between the k-points): 63 s on 16 vCPUs (Intel Xeon)."]}}